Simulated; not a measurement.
{"material": "RuB₂ on β-Ga₂O₃(010)", "family": "contacts to zinc oxide and gallium oxide", "design": {"semiconductor": "beta-Ga2O3", "face": "(010)", "contact": "RuB2"}, "name": "RuB₂ on β-Ga₂O₃(010)", "semiconductor": "beta-Ga2O3", "semiconductor_face": "(010)", "contact": "RuB2", "contact_structure": "relaxed from COD 1510818", "contact_space_group": "Pmmn", "spin": "none, so any magnetic order is left out", "terminating_element": null, "segregated_element": null, "method": "Periodic cells of alternating semiconductor and contact, each with two interfaces and its own orientation of the contact, which takes the strain. The learned potential PET-MAD chose each cell's endings and arrangement. The DFT code then relaxed all but the semiconductor's middle in r²SCAN (PAW, 480 eV). A barrier joins r²SCAN's Fermi level to the bulk's HSE06 band edges through the electrostatic potential in that middle. It and the interface energy are means of the cell's two interfaces. The interface energy is against the bulk semiconductor and the strained contact, whose strain energy is the learned potential's, at the chemical potentials given, which are in the middle of any range that is left free, and against the pure element for any added atoms. That with no reservoir has each cell at the potentials that favour it least, of those that the two crystals allow. A relaxation has settled once its forces are under 0.12 eV/Å and the next step promises under 0.03 eV, or once they are under 0.35 eV/Å and two steps have gained under 0.03 eV.", "check_against_measurements": {"summary": "This method failed its comparison with measurements on such contacts. Against published electron barriers of 28 contacts on ZnO and β-Ga₂O₃, it was 0.57 eV off (root mean square), and 0.28 eV too low on average. The difference between two contacts was 0.75 eV off, which is worse than the 0.25 eV of predicting none, as it makes barriers vary with the metal far more than measured ones do. Compounds and interface energies are unchecked. That comparison came before the search was made to favour stoichiometric faces, and a rerun of most of its cases was still worse than predicting none. The calculated gaps of ZnO and β-Ga₂O₃ are only 2.50 and 4.19 eV, against a measured 3.35 (as quoted in Allen's thesis, University of Canterbury, 2008) and 4.88 (as quoted by Mock et al., Physical Review B 96, 245205, 2017), so hole barriers are probably too low. So these values are this method's, and aren't known to be a real contact's.", "properties": {}}, "notes": ["every interface is clean and at 0 K; the search lets the outer 3 to 4 Å of each crystal mix, which for a reactive metal can take up most or all of the contact, as that may be only 11 Å thick", "the search is short and can miss the lowest arrangement, and the barriers have no image lowering or band bending", "the k-mesh is shifted to leave out the zone's centre, so states at a band's very edge aren't sampled; a negative barrier means that the Fermi level lies in the band, and its size is rough", "in choosing the cells, any more or less O than a stoichiometric face has was priced at whichever end of the semiconductor's range of chemical potentials favours it least"], "caution": "Some of these results are doubtful; see the notes after them.", "electron_barrier_eV": 0.31, "hole_barrier_eV": 3.88, "hse06_band_gap_eV": 4.19, "interface_energy_J_per_m2": 1.84, "interface_energy_with_no_reservoir_J_per_m2": 1.94, "values_are": "means over the cells", "cells_without_a_result": 0, "barrier_standard_error_eV": 0.2, "barrier_standard_error_is": "from the difference between a cell's two interfaces", "chemical_potentials_against_the_elements_eV": {"Ga": -2.61, "O": -1.74, "Ru": -0.47, "B": -0.23}, "cells": [{"contact_face": "(010)", "contact_strains_percent": [1.2, -1.8], "area_angstrom2": 69.1, "formula": "B70Ga64O96Ru36", "electron_barrier_eV": 0.35, "hole_barrier_eV": 3.84, "interface_energy_J_per_m2": 1.75, "rough_electron_barriers_at_the_semiconductors_upper_and_lower_faces_from_the_field_in_its_middle_eV": [0.41, 0.29], "k_mesh": [6, 2, 1], "largest_force_eV_per_angstrom": 0.136, "relaxation_settled": true, "thickest_mixed_layer_angstrom": 0.0, "contact_atoms": 106, "contact_atoms_over_3.6_angstrom_from_the_semiconductors": 67, "structure_from_the_learned_potential": {"lattice_angstrom": [[5.808, 0.0, 0.0], [2.884, 11.902, 0.0], [0.782, -0.97, 38.751]], "species": ["Ru", "Ru", "Ru", "Ru", "Ru", "Ru", "B", "B", "B", "B", "B", "B", "B", "B", "B", "B", "B", "B", "Ru", "Ru", "Ru", "Ru", "Ru", "Ru", "B", "B", "B", "B", "B", "B", "Ga", "Ga", "Ga", "O", "O", "O", "O", "Ga", "O", "O", "O", "O", "O", "Ga", "O", "O", "Ga", "O", "Ga", "Ga", "Ga", "Ga", "O", "O", "O", "Ga", "O", "O", "O", "Ga", "O", "O", "O", "O", "O", "O", "Ga", "Ga", "Ga", "Ga", "Ga", "Ga", "Ga", "Ga", "O", "O", "O", "O", "O", "O", "Ga", "Ga", "Ga", "Ga", "O", "O", "O", "O", "O", "O", "Ga", "Ga", "Ga", "Ga", "O", "O", "O", "O", "O", "O", "Ga", "Ga", "Ga", "Ga", "O", "O", "O", "O", "O", "O", "Ga", "Ga", "Ga", "Ga", "O", "O", "O", "O", "O", "O", "Ga", "Ga", "Ga", "Ga", "O", "O", "O", "O", "O", "O", "Ga", "Ga", "Ga", "Ga", "O", "O", "O", "O", "O", "O", "Ga", "Ga", "Ga", "Ga", "O", "O", "O", "O", "O", "O", "Ga", "Ga", "Ga", "Ga", "O", "O", "O", "O", "O", "O", "Ga", "O", "Ga", "O", "Ga", "O", "Ga", "O", "O", "O", "Ga", "Ga", "Ga", "Ga", "O", "O", "O", "O", "O", "O", "O", "O", "O", "O", "O", "Ga", "O", "Ga", "Ga", "Ga", "B", "B", "B", "B", "Ru", "Ru", "Ru", "Ru", "Ru", "Ru", "B", "B", "B", "B", "B", "B", "B", "B", "B", "B", "B", "B", "Ru", "Ru", "Ru", "Ru", "Ru", "Ru", "B", "B", "B", "B", "B", "B", "B", "B", "B", "B", "B", "B", "Ru", "Ru", "Ru", "Ru", "Ru", "Ru", "B", "B", "B", "B", "B", "B", "B", "B", "B", "B", "B", "B", "Ru", "Ru", "Ru", "Ru", "Ru", "Ru", "B", "B", "B", "B", "B", "B", "B", "B", "B", "B", "B", "B"], "cartesian_positions_angstrom": [[5.043, 10.818, -16.71], [2.127, 6.858, -16.702], [5.043, 6.851, -16.7], [7.917, 10.82, -16.708], [2.091, 2.876, -16.68], [4.991, 2.88, -16.675], [2.166, 8.905, -15.771], [2.121, 4.937, -15.751], [5.005, 4.935, -15.723], [5.053, 8.891, -15.731], [4.993, 0.952, -15.714], [2.074, 0.949, -15.711], [3.602, 9.962, -15.313], [6.493, 9.958, -15.262], [0.618, 1.991, -15.237], [3.552, 5.987, -15.218], [6.48, 6.012, -15.205], [3.524, 2.02, -15.187], [3.529, 11.862, -14.553], [6.459, 3.99, -14.511], [3.631, 7.944, -14.462], [3.541, 4.021, -14.45], [3.541, 0.02, -14.419], [6.592, 8.027, -14.418], [6.345, 9.9, -13.436], [3.321, 6.095, -13.412], [3.21, 1.932, -13.408], [6.314, 5.761, -13.414], [2.437, 8.871, -13.105], [5.974, 2.804, -13.034], [5.034, 0.276, -12.492], [4.754, 11.522, -12.479], [5.114, 7.945, -12.355], [5.74, 9.89, -12.162], [5.876, 5.992, -12.166], [2.748, 2.025, -12.141], [2.865, 6.01, -12.127], [2.984, 4.022, -12.084], [2.593, 9.647, -12.053], [5.759, 2.09, -11.968], [7.295, 11.826, -10.766], [1.571, 3.89, -10.708], [1.503, 0.041, -10.705], [5.793, 4.87, -10.66], [4.409, 7.866, -10.642], [4.177, 4.04, -10.621], [2.769, 7.075, -10.566], [7.016, 7.996, -10.538], [1.41, 1.934, -10.516], [7.264, 9.912, -10.513], [4.372, 1.035, -9.248], [4.305, 10.84, -9.189], [2.816, 2.072, -9.176], [5.869, 9.85, -9.143], [5.83, 5.876, -9.138], [5.68, 7.807, -9.112], [5.95, 1.971, -9.117], [2.817, 5.983, -9.099], [2.731, 9.923, -9.096], [3.024, 4.074, -9.045], [4.305, 0.058, -7.671], [4.376, 11.856, -7.645], [1.588, 3.862, -7.634], [4.494, 7.894, -7.61], [7.098, 8.024, -7.602], [4.212, 3.979, -7.569], [5.818, 4.862, -7.59], [2.872, 7.042, -7.572], [7.316, 10.026, -7.562], [1.346, 1.872, -7.556], [4.337, 10.84, -6.085], [4.341, 1.055, -6.097], [2.989, 4.059, -6.039], [5.706, 7.837, -6.058], [2.731, 9.953, -6.088], [5.944, 1.955, -6.084], [5.918, 9.85, -6.107], [2.759, 2.052, -6.107], [2.843, 5.988, -6.082], [5.859, 5.903, -6.09], [5.802, 4.873, -4.557], [2.89, 7.029, -4.557], [7.328, 10.013, -4.557], [1.364, 1.888, -4.557], [4.192, 3.996, -4.557], [4.5, 7.906, -4.557], [1.58, 3.888, -4.557], [7.111, 8.013, -4.557], [4.309, 0.045, -4.557], [4.382, 11.857, -4.557], [4.339, 10.824, -3.038], [4.352, 1.078, -3.038], [2.982, 4.062, -3.038], [5.709, 7.839, -3.038], [2.729, 9.947, -3.038], [5.962, 1.955, -3.038], [5.926, 9.839, -3.038], [2.766, 2.062, -3.038], [2.847, 5.996, -3.038], [5.844, 5.906, -3.038], [5.802, 4.873, -1.519], [2.89, 7.029, -1.519], [7.328, 10.013, -1.519], [1.364, 1.888, -1.519], [4.192, 3.996, -1.519], [4.5, 7.906, -1.519], [1.58, 3.888, -1.519], [7.111, 8.013, -1.519], [4.309, 0.045, -1.519], [4.382, 11.857, -1.519], [4.339, 10.824, 0.0], [4.352, 1.078, 0.0], [2.982, 4.062, 0.0], [5.709, 7.839, 0.0], [2.729, 9.947, 0.0], [5.962, 1.955, 0.0], [5.926, 9.839, 0.0], [2.766, 2.062, 0.0], [2.847, 5.996, 0.0], [5.844, 5.906, 0.0], [5.802, 4.873, 1.519], [2.89, 7.029, 1.519], [7.328, 10.013, 1.519], [1.364, 1.888, 1.519], [4.192, 3.996, 1.519], [4.5, 7.906, 1.519], [1.58, 3.888, 1.519], [7.111, 8.013, 1.519], [4.309, 0.045, 1.519], [4.382, 11.857, 1.519], [4.339, 10.824, 3.038], [4.352, 1.078, 3.038], [2.982, 4.062, 3.038], [5.709, 7.839, 3.038], [2.729, 9.947, 3.038], [5.962, 1.955, 3.038], [5.926, 9.839, 3.038], [2.766, 2.062, 3.038], [2.847, 5.996, 3.038], [5.844, 5.906, 3.038], [5.802, 4.873, 4.557], [2.89, 7.029, 4.557], [7.328, 10.013, 4.557], [1.364, 1.888, 4.557], [4.192, 3.996, 4.557], [4.5, 7.906, 4.557], [1.58, 3.888, 4.557], [7.111, 8.013, 4.557], [4.309, 0.045, 4.557], [4.382, 11.857, 4.557], [4.33, 10.817, 6.059], [4.36, 1.077, 6.066], [2.976, 4.075, 6.036], [5.715, 7.831, 6.044], [2.716, 9.942, 6.11], [5.973, 1.958, 6.107], [5.922, 9.843, 6.1], [2.769, 2.056, 6.1], [2.859, 6.012, 6.105], [5.842, 5.896, 6.1], [1.398, 1.865, 7.606], [1.587, 3.901, 7.582], [7.294, 10.03, 7.616], [7.104, 8.001, 7.596], [5.795, 4.851, 7.615], [4.193, 3.963, 7.577], [2.899, 7.057, 7.625], [4.503, 7.944, 7.592], [4.372, 11.819, 7.618], [4.326, 0.077, 7.629], [2.938, 4.149, 8.988], [5.754, 7.755, 9.02], [4.313, 10.66, 9.035], [4.385, 1.222, 9.059], [2.755, 2.091, 9.132], [5.944, 9.804, 9.148], [6.027, 2.016, 9.17], [2.667, 9.887, 9.177], [5.822, 5.811, 9.176], [2.875, 6.1, 9.189], [4.368, 11.705, 10.586], [4.336, 0.216, 10.633], [4.04, 4.06, 10.641], [1.738, 4.018, 10.657], [4.654, 7.829, 10.675], [1.423, 1.858, 10.71], [6.951, 7.877, 10.69], [7.296, 10.017, 10.745], [5.78, 4.942, 10.851], [2.912, 6.985, 10.88], [2.913, 4.352, 11.44], [5.773, 7.653, 11.54], [4.357, 10.929, 11.658], [4.345, 1.036, 11.686], [2.892, 1.938, 12.909], [2.937, 9.961, 12.902], [5.799, 1.952, 12.911], [5.76, 9.959, 12.921], [5.801, 5.923, 13.001], [2.893, 5.866, 12.998], [5.806, 7.918, 13.551], [2.904, 3.878, 13.693], [2.88, 7.891, 13.645], [2.889, 11.862, 13.673], [5.769, 11.869, 13.69], [5.793, 3.898, 13.75], [4.338, 8.948, 14.094], [7.253, 8.924, 14.094], [1.44, 1.027, 14.122], [1.431, 4.941, 14.14], [4.352, 1.021, 14.145], [4.36, 4.956, 14.146], [7.237, 11.008, 15.114], [4.341, 7.044, 15.129], [4.349, 3.049, 15.156], [7.256, 7.035, 15.141], [4.335, 11.016, 15.158], [1.443, 3.057, 15.186], [4.344, 8.969, 16.006], [7.247, 8.966, 16.005], [4.353, 1.021, 16.041], [4.348, 4.998, 16.031], [1.447, 1.033, 16.04], [1.444, 5.001, 16.037], [2.893, 7.907, 16.504], [5.795, 7.907, 16.496], [5.789, 11.871, 16.518], [2.899, 3.933, 16.519], [2.877, 11.87, 16.517], [5.796, 3.932, 16.524], [2.887, 9.831, 17.422], [5.796, 9.832, 17.421], [2.898, 1.896, 17.443], [2.896, 5.867, 17.422], [5.798, 1.896, 17.444], [5.798, 5.866, 17.425], [2.893, 7.909, 18.346], [5.796, 7.909, 18.343], [5.781, 11.873, 18.361], [2.9, 3.945, 18.363], [2.875, 11.872, 18.361], [5.8, 3.944, 18.364], [4.344, 8.991, 18.819], [7.246, 8.986, 18.817], [4.347, 1.054, 18.84], [4.348, 5.023, 18.832], [1.443, 1.056, 18.838], [1.444, 5.02, 18.83], [4.345, 7.063, 19.744], [7.247, 7.057, 19.74], [7.228, 11.026, 19.752], [4.353, 3.096, 19.76], [4.324, 11.03, 19.754], [1.448, 3.094, 19.759], [4.353, 8.99, 20.658], [7.253, 8.982, 20.65], [4.337, 1.054, 20.68], [4.359, 5.029, 20.675], [1.432, 1.055, 20.68], [1.454, 5.023, 20.676], [2.896, 7.922, 21.132], [5.809, 7.915, 21.146], [5.775, 11.892, 21.157], [2.901, 3.953, 21.152], [2.861, 11.894, 21.159], [5.803, 3.95, 21.159]]}, "structure_relaxed_in_r2scan": {"lattice_angstrom": [[5.808, 0.0, 0.0], [2.884, 11.902, 0.0], [0.772, -1.089, 38.777]], "species": ["Ru", "Ru", "Ru", "Ru", "Ru", "Ru", "B", "B", "B", "B", "B", "B", "B", "B", "B", "B", "B", "B", "Ru", "Ru", "Ru", "Ru", "Ru", "Ru", "B", "B", "B", "B", "B", "B", "Ga", "Ga", "Ga", "O", "O", "O", "O", "Ga", "O", "O", "O", "O", "O", "Ga", "O", "O", "Ga", "O", "Ga", "Ga", "Ga", "Ga", "O", "O", "O", "Ga", "O", "O", "O", "Ga", "O", "O", "O", "O", "O", "O", "Ga", "Ga", "Ga", "Ga", "Ga", "Ga", "Ga", "Ga", "O", "O", "O", "O", "O", "O", "Ga", "Ga", "Ga", "Ga", "O", "O", "O", "O", "O", "O", "Ga", "Ga", "Ga", "Ga", "O", "O", "O", "O", "O", "O", "Ga", "Ga", "Ga", "Ga", "O", "O", "O", "O", "O", "O", "Ga", "Ga", "Ga", "Ga", "O", "O", "O", "O", "O", "O", "Ga", "Ga", "Ga", "Ga", "O", "O", "O", "O", "O", "O", "Ga", "Ga", "Ga", "Ga", "O", "O", "O", "O", "O", "O", "Ga", "Ga", "Ga", "Ga", "O", "O", "O", "O", "O", "O", "Ga", "Ga", "Ga", "Ga", "O", "O", "O", "O", "O", "O", "Ga", "O", "Ga", "O", "Ga", "O", "Ga", "O", "O", "O", "Ga", "Ga", "Ga", "Ga", "O", "O", "O", "O", "O", "O", "O", "O", "O", "O", "O", "Ga", "O", "Ga", "Ga", "Ga", "B", "B", "B", "B", "Ru", "Ru", "Ru", "Ru", "Ru", "Ru", "B", "B", "B", "B", "B", "B", "B", "B", "B", "B", "B", "B", "Ru", "Ru", "Ru", "Ru", "Ru", "Ru", "B", "B", "B", "B", "B", "B", "B", "B", "B", "B", "B", "B", "Ru", "Ru", "Ru", "Ru", "Ru", "Ru", "B", "B", "B", "B", "B", "B", "B", "B", "B", "B", "B", "B", "Ru", "Ru", "Ru", "Ru", "Ru", "Ru", "B", "B", "B", "B", "B", "B", "B", "B", "B", "B", "B", "B"], "cartesian_positions_angstrom": [[5.06, 10.848, -16.706], [2.15, 6.88, -16.666], [5.06, 6.878, -16.667], [7.926, 10.851, -16.709], [2.106, 2.9, -16.662], [4.994, 2.905, -16.661], [2.172, 8.951, -15.76], [2.139, 4.951, -15.733], [5.032, 4.954, -15.716], [5.063, 8.928, -15.741], [4.973, 0.972, -15.729], [2.089, 0.964, -15.737], [3.614, 10.007, -15.343], [6.497, 9.985, -15.281], [0.631, 1.982, -15.297], [3.594, 6.005, -15.228], [6.513, 6.003, -15.205], [3.528, 2.033, -15.211], [3.512, 11.895, -14.533], [6.481, 3.996, -14.499], [3.627, 7.984, -14.475], [3.579, 4.019, -14.443], [3.52, 0.05, -14.401], [6.58, 8.057, -14.424], [6.384, 9.92, -13.425], [3.357, 6.076, -13.425], [3.191, 1.973, -13.396], [6.327, 5.78, -13.416], [2.424, 8.854, -13.09], [5.869, 2.857, -13.039], [4.988, 0.271, -12.473], [4.762, 11.492, -12.468], [5.081, 7.965, -12.385], [5.778, 9.869, -12.112], [5.902, 6.017, -12.142], [2.761, 2.021, -12.086], [2.889, 6.007, -12.121], [2.983, 4.012, -12.093], [2.629, 9.6, -12.016], [5.76, 2.096, -11.97], [7.312, 11.811, -10.715], [1.584, 3.902, -10.647], [1.528, 0.038, -10.675], [5.8, 4.878, -10.677], [4.427, 7.87, -10.618], [4.185, 4.045, -10.605], [2.792, 7.068, -10.582], [7.053, 7.993, -10.454], [1.405, 1.934, -10.55], [7.271, 9.896, -10.51], [4.371, 1.036, -9.241], [4.312, 10.845, -9.186], [2.806, 2.068, -9.142], [5.88, 9.849, -9.096], [5.824, 5.868, -9.127], [5.676, 7.8, -9.12], [5.96, 1.959, -9.109], [2.822, 5.983, -9.092], [2.738, 9.928, -9.067], [3.02, 4.074, -9.07], [4.306, 0.058, -7.655], [4.376, 11.859, -7.63], [1.591, 3.868, -7.599], [4.495, 7.881, -7.594], [7.098, 8.019, -7.554], [4.205, 3.982, -7.566], [5.814, 4.861, -7.597], [2.869, 7.034, -7.58], [7.314, 10.023, -7.572], [1.357, 1.874, -7.576], [4.337, 10.84, -6.095], [4.347, 1.058, -6.106], [2.986, 4.055, -6.063], [5.71, 7.837, -6.078], [2.726, 9.965, -6.07], [5.956, 1.944, -6.073], [5.92, 9.853, -6.074], [2.762, 2.05, -6.077], [2.844, 5.987, -6.07], [5.85, 5.898, -6.08], [5.802, 4.873, -4.557], [2.89, 7.029, -4.557], [7.328, 10.013, -4.557], [1.364, 1.888, -4.557], [4.192, 3.996, -4.557], [4.5, 7.906, -4.557], [1.58, 3.888, -4.557], [7.111, 8.013, -4.557], [4.309, 0.045, -4.557], [4.382, 11.857, -4.557], [4.339, 10.824, -3.038], [4.352, 1.078, -3.038], [2.982, 4.062, -3.038], [5.709, 7.839, -3.038], [2.729, 9.947, -3.038], [5.962, 1.955, -3.038], [5.926, 9.839, -3.038], [2.766, 2.062, -3.038], [2.847, 5.996, -3.038], [5.844, 5.906, -3.038], [5.802, 4.873, -1.519], [2.89, 7.029, -1.519], [7.328, 10.013, -1.519], [1.364, 1.888, -1.519], [4.192, 3.996, -1.519], [4.5, 7.906, -1.519], [1.58, 3.888, -1.519], [7.111, 8.013, -1.519], [4.309, 0.045, -1.519], [4.382, 11.857, -1.519], [4.339, 10.824, 0.0], [4.352, 1.078, 0.0], [2.982, 4.062, 0.0], [5.709, 7.839, 0.0], [2.729, 9.947, 0.0], [5.962, 1.955, 0.0], [5.926, 9.839, 0.0], [2.766, 2.062, 0.0], [2.847, 5.996, 0.0], [5.844, 5.906, 0.0], [5.802, 4.873, 1.519], [2.89, 7.029, 1.519], [7.328, 10.013, 1.519], [1.364, 1.888, 1.519], [4.192, 3.996, 1.519], [4.5, 7.906, 1.519], [1.58, 3.888, 1.519], [7.111, 8.013, 1.519], [4.309, 0.045, 1.519], [4.382, 11.857, 1.519], [4.339, 10.824, 3.038], [4.352, 1.078, 3.038], [2.982, 4.062, 3.038], [5.709, 7.839, 3.038], [2.729, 9.947, 3.038], [5.962, 1.955, 3.038], [5.926, 9.839, 3.038], [2.766, 2.062, 3.038], [2.847, 5.996, 3.038], [5.844, 5.906, 3.038], [5.802, 4.873, 4.557], [2.89, 7.029, 4.557], [7.328, 10.013, 4.557], [1.364, 1.888, 4.557], [4.192, 3.996, 4.557], [4.5, 7.906, 4.557], [1.58, 3.888, 4.557], [7.111, 8.013, 4.557], [4.309, 0.045, 4.557], [4.382, 11.857, 4.557], [4.326, 10.826, 6.076], [4.359, 1.078, 6.075], [2.971, 4.08, 6.046], [5.715, 7.844, 6.062], [2.706, 9.964, 6.099], [5.976, 1.948, 6.086], [5.92, 9.854, 6.07], [2.767, 2.057, 6.066], [2.856, 6.02, 6.094], [5.837, 5.908, 6.077], [1.396, 1.878, 7.609], [1.585, 3.927, 7.538], [7.287, 10.043, 7.634], [7.101, 8.01, 7.57], [5.793, 4.878, 7.612], [4.192, 3.99, 7.551], [2.898, 7.064, 7.634], [4.505, 7.943, 7.579], [4.361, 11.831, 7.615], [4.319, 0.092, 7.629], [2.931, 4.172, 8.97], [5.756, 7.79, 9.034], [4.301, 10.685, 9.059], [4.378, 1.259, 9.055], [2.749, 2.122, 9.077], [5.926, 9.816, 9.104], [6.023, 2.048, 9.133], [2.647, 9.921, 9.176], [5.817, 5.835, 9.155], [2.878, 6.121, 9.184], [4.37, 11.722, 10.584], [4.342, 0.31, 10.645], [4.036, 4.104, 10.607], [1.748, 4.091, 10.603], [4.665, 7.796, 10.685], [1.389, 1.882, 10.741], [6.942, 7.84, 10.686], [7.309, 10.12, 10.815], [5.78, 4.98, 10.865], [2.903, 6.979, 10.954], [2.913, 4.448, 11.393], [5.789, 7.508, 11.52], [4.354, 10.962, 11.701], [4.355, 1.135, 11.714], [2.865, 1.905, 12.96], [2.966, 9.932, 12.949], [5.837, 1.932, 12.968], [5.74, 9.945, 12.949], [5.804, 5.888, 13.072], [2.896, 5.791, 13.057], [5.822, 7.878, 13.646], [2.903, 3.814, 13.819], [2.885, 7.838, 13.696], [2.904, 11.802, 13.73], [5.774, 11.809, 13.751], [5.8, 3.85, 13.833], [4.35, 8.886, 14.143], [7.263, 8.889, 14.113], [1.443, 0.967, 14.206], [1.439, 4.871, 14.212], [4.36, 0.97, 14.186], [4.36, 4.891, 14.215], [7.252, 10.944, 15.153], [4.359, 6.962, 15.143], [4.356, 2.981, 15.206], [7.25, 6.955, 15.155], [4.332, 10.943, 15.204], [1.444, 2.975, 15.258], [4.35, 8.897, 16.047], [7.255, 8.905, 16.035], [4.358, 0.959, 16.085], [4.355, 4.933, 16.09], [1.451, 0.964, 16.094], [1.447, 4.944, 16.099], [2.897, 7.826, 16.523], [5.805, 7.828, 16.526], [5.796, 11.792, 16.542], [2.906, 3.856, 16.562], [2.882, 11.794, 16.552], [5.799, 3.853, 16.568], [2.902, 9.75, 17.461], [5.803, 9.75, 17.459], [2.902, 1.813, 17.488], [2.902, 5.792, 17.477], [5.804, 1.813, 17.499], [5.804, 5.79, 17.482], [2.902, 7.828, 18.388], [5.806, 7.828, 18.389], [5.785, 11.793, 18.4], [2.904, 3.86, 18.412], [2.88, 11.79, 18.406], [5.81, 3.86, 18.416], [4.353, 8.914, 18.851], [7.256, 8.906, 18.846], [4.351, 0.974, 18.869], [4.355, 4.947, 18.87], [1.449, 0.978, 18.87], [1.452, 4.942, 18.868], [4.358, 6.984, 19.779], [7.258, 6.979, 19.774], [7.231, 10.946, 19.77], [4.363, 3.02, 19.794], [4.329, 10.947, 19.786], [1.456, 3.016, 19.802], [4.358, 8.91, 20.703], [7.26, 8.906, 20.689], [4.338, 0.973, 20.714], [4.367, 4.946, 20.725], [1.435, 0.974, 20.723], [1.465, 4.946, 20.726], [2.903, 7.83, 21.159], [5.819, 7.825, 21.168], [5.782, 11.802, 21.171], [2.911, 3.865, 21.19], [2.861, 11.802, 21.175], [5.814, 3.86, 21.192]]}}, {"contact_face": "(011)", "contact_strains_percent": [1.2, -3.3], "area_angstrom2": 69.1, "formula": "B59Ga60O90Ru32", "electron_barrier_eV": 0.27, "hole_barrier_eV": 3.91, "interface_energy_J_per_m2": 1.94, "rough_electron_barriers_at_the_semiconductors_upper_and_lower_faces_from_the_field_in_its_middle_eV": [0.68, -0.13], "k_mesh": [6, 2, 1], "largest_force_eV_per_angstrom": 0.083, "relaxation_settled": true, "thickest_mixed_layer_angstrom": 0.0, "contact_atoms": 91, "contact_atoms_over_3.6_angstrom_from_the_semiconductors": 55, "structure_from_the_learned_potential": {"lattice_angstrom": [[5.808, 0.0, 0.0], [2.884, 11.902, 0.0], [0.794, 4.684, 35.102]], "species": ["B", "B", "B", "B", "B", "B", "B", "B", "B", "B", "B", "Ru", "B", "Ru", "Ru", "Ru", "Ru", "Ru", "Ru", "Ru", "B", "B", "B", "B", "B", "Ga", "Ga", "O", "O", "O", "O", "O", "O", "Ga", "Ga", "O", "O", "O", "Ga", "O", "O", "O", "Ga", "Ga", "Ga", "O", "Ga", "O", "O", "Ga", "O", "O", "O", "Ga", "Ga", "Ga", "Ga", "Ga", "Ga", "O", "O", "O", "O", "O", "O", "Ga", "Ga", "Ga", "Ga", "O", "O", "O", "O", "O", "O", "Ga", "Ga", "Ga", "Ga", "O", "O", "O", "O", "O", "O", "Ga", "Ga", "Ga", "Ga", "O", "O", "O", "O", "O", "O", "Ga", "Ga", "Ga", "Ga", "O", "O", "O", "O", "O", "O", "Ga", "Ga", "Ga", "Ga", "O", "O", "O", "O", "O", "O", "Ga", "Ga", "Ga", "Ga", "O", "O", "O", "O", "O", "O", "Ga", "Ga", "Ga", "Ga", "O", "O", "O", "O", "O", "O", "Ga", "Ga", "Ga", "Ga", "O", "O", "O", "O", "O", "O", "O", "Ga", "Ga", "O", "Ga", "O", "Ga", "O", "O", "O", "Ga", "O", "O", "O", "Ga", "Ga", "O", "O", "O", "Ga", "Ga", "O", "Ga", "O", "O", "O", "O", "Ga", "Ga", "O", "B", "B", "B", "B", "B", "B", "Ru", "Ru", "Ru", "Ru", "Ru", "Ru", "Ru", "B", "B", "B", "Ru", "B", "B", "B", "B", "B", "B", "B", "B", "B", "B", "B", "B", "B", "Ru", "Ru", "Ru", "Ru", "Ru", "Ru", "Ru", "Ru", "B", "B", "B", "B", "B", "B", "B", "B", "B", "B", "B", "B", "B", "B", "B", "B", "Ru", "Ru", "Ru", "Ru", "Ru", "Ru", "Ru", "Ru", "B", "B", "B", "B"], "cartesian_positions_angstrom": [[4.103, 2.388, -14.701], [1.22, 2.385, -14.69], [4.058, 8.34, -14.672], [6.986, 8.3, -14.662], [2.67, 3.446, -14.195], [5.554, 3.444, -14.194], [5.561, 9.366, -14.173], [2.606, 9.366, -14.146], [4.037, 1.028, -13.548], [4.074, 6.953, -13.448], [1.273, 0.991, -13.43], [5.597, 11.37, -13.375], [6.989, 6.916, -13.334], [5.551, 5.463, -13.313], [8.472, 11.388, -13.3], [2.67, 5.42, -13.237], [4.081, 8.994, -12.702], [1.212, 2.985, -12.694], [4.108, 2.933, -12.68], [6.958, 8.86, -12.644], [5.615, 1.446, -12.471], [5.34, 7.382, -12.211], [4.232, 0.544, -11.888], [4.231, 11.193, -11.819], [2.763, 4.361, -11.381], [2.833, 6.774, -11.002], [5.681, 5.01, -10.945], [4.649, 7.664, -10.908], [3.949, 3.993, -10.637], [1.615, 4.075, -10.548], [7.291, 7.987, -10.561], [4.271, 11.747, -10.564], [4.091, 0.121, -10.564], [7.408, 10.061, -10.56], [1.305, 1.796, -10.511], [5.792, 5.815, -9.26], [2.894, 6.026, -9.202], [5.955, 9.782, -9.192], [5.848, 7.75, -9.195], [2.67, 2.083, -9.118], [5.908, 1.996, -9.082], [2.732, 9.966, -9.079], [4.284, 1.168, -9.056], [4.385, 10.703, -9.031], [2.895, 4.136, -8.924], [4.568, 7.908, -7.705], [2.941, 7.065, -7.678], [4.386, 11.843, -7.6], [4.283, 0.053, -7.604], [5.762, 4.89, -7.656], [7.14, 7.998, -7.631], [4.184, 3.95, -7.567], [1.534, 3.899, -7.563], [7.315, 9.999, -7.558], [1.335, 1.878, -7.532], [4.338, 10.817, -6.051], [4.325, 1.077, -6.056], [2.969, 4.102, -6.014], [5.71, 7.817, -6.079], [2.736, 9.93, -6.088], [5.933, 1.96, -6.071], [5.92, 9.827, -6.116], [2.747, 2.072, -6.098], [2.873, 6.032, -6.131], [5.839, 5.891, -6.117], [5.802, 4.873, -4.557], [2.89, 7.029, -4.557], [7.328, 10.013, -4.557], [1.364, 1.888, -4.557], [4.192, 3.996, -4.557], [4.5, 7.906, -4.557], [1.58, 3.888, -4.557], [7.111, 8.013, -4.557], [4.309, 0.045, -4.557], [4.382, 11.857, -4.557], [4.339, 10.824, -3.038], [4.352, 1.078, -3.038], [2.982, 4.062, -3.038], [5.709, 7.839, -3.038], [2.729, 9.947, -3.038], [5.962, 1.955, -3.038], [5.926, 9.839, -3.038], [2.766, 2.062, -3.038], [2.847, 5.996, -3.038], [5.844, 5.906, -3.038], [5.802, 4.873, -1.519], [2.89, 7.029, -1.519], [7.328, 10.013, -1.519], [1.364, 1.888, -1.519], [4.192, 3.996, -1.519], [4.5, 7.906, -1.519], [1.58, 3.888, -1.519], [7.111, 8.013, -1.519], [4.309, 0.045, -1.519], [4.382, 11.857, -1.519], [4.339, 10.824, 0.0], [4.352, 1.078, 0.0], [2.982, 4.062, 0.0], [5.709, 7.839, 0.0], [2.729, 9.947, 0.0], [5.962, 1.955, 0.0], [5.926, 9.839, 0.0], [2.766, 2.062, 0.0], [2.847, 5.996, 0.0], [5.844, 5.906, 0.0], [5.802, 4.873, 1.519], [2.89, 7.029, 1.519], [7.328, 10.013, 1.519], [1.364, 1.888, 1.519], [4.192, 3.996, 1.519], [4.5, 7.906, 1.519], [1.58, 3.888, 1.519], [7.111, 8.013, 1.519], [4.309, 0.045, 1.519], [4.382, 11.857, 1.519], [4.339, 10.824, 3.038], [4.352, 1.078, 3.038], [2.982, 4.062, 3.038], [5.709, 7.839, 3.038], [2.729, 9.947, 3.038], [5.962, 1.955, 3.038], [5.926, 9.839, 3.038], [2.766, 2.062, 3.038], [2.847, 5.996, 3.038], [5.844, 5.906, 3.038], [5.802, 4.873, 4.557], [2.89, 7.029, 4.557], [7.328, 10.013, 4.557], [1.364, 1.888, 4.557], [4.192, 3.996, 4.557], [4.5, 7.906, 4.557], [1.58, 3.888, 4.557], [7.111, 8.013, 4.557], [4.309, 0.045, 4.557], [4.382, 11.857, 4.557], [4.37, 10.868, 6.131], [4.333, 1.088, 6.058], [2.966, 4.09, 6.055], [5.733, 7.807, 6.007], [2.763, 9.976, 6.056], [5.943, 1.965, 6.061], [5.943, 9.848, 6.073], [2.742, 2.071, 6.126], [2.864, 6.01, 6.106], [5.835, 5.869, 6.122], [7.18, 7.972, 7.487], [7.349, 10.056, 7.503], [1.315, 1.853, 7.548], [4.544, 7.937, 7.566], [2.962, 7.037, 7.638], [4.13, 4.01, 7.616], [5.752, 4.849, 7.678], [4.293, 0.085, 7.611], [1.54, 3.914, 7.667], [4.4, 11.813, 7.748], [5.891, 7.81, 8.882], [5.804, 2.044, 8.969], [2.764, 9.783, 8.978], [6.02, 9.773, 8.994], [2.942, 4.161, 9.104], [4.221, 1.122, 9.12], [5.741, 5.954, 9.186], [2.65, 2.186, 9.215], [2.941, 6.085, 9.226], [4.372, 10.633, 9.31], [1.166, 2.002, 10.432], [4.557, 3.942, 10.426], [7.422, 9.741, 10.442], [6.554, 11.888, 10.492], [3.642, 11.915, 10.516], [6.843, 7.815, 10.539], [1.893, 4.523, 10.868], [5.332, 5.658, 10.987], [2.394, 6.522, 10.998], [4.584, 9.498, 11.05], [4.718, 3.165, 11.487], [3.579, 0.361, 11.782], [0.65, 0.178, 11.859], [1.972, 3.924, 12.181], [4.874, 9.877, 12.314], [7.8, 9.878, 12.457], [6.317, 2.303, 12.733], [3.446, 8.284, 12.783], [3.424, 2.264, 12.796], [6.385, 8.253, 12.818], [4.916, 11.795, 13.417], [7.82, 11.811, 13.423], [4.932, 5.841, 13.421], [3.436, 4.334, 13.424], [6.376, 4.334, 13.425], [6.358, 10.24, 13.474], [2.019, 5.823, 13.486], [3.43, 10.245, 13.522], [4.919, 7.818, 14.278], [2.026, 7.835, 14.293], [4.892, 1.918, 14.3], [1.959, 1.921, 14.327], [6.327, 2.966, 14.77], [3.436, 2.97, 14.774], [3.462, 8.884, 14.797], [6.352, 8.888, 14.798], [4.909, 6.488, 15.481], [2.002, 6.485, 15.487], [4.902, 0.548, 15.5], [1.997, 0.546, 15.51], [6.34, 10.869, 15.782], [3.44, 10.873, 15.783], [6.354, 4.92, 15.762], [3.462, 4.921, 15.766], [4.902, 8.445, 16.375], [7.809, 8.444, 16.377], [4.887, 2.499, 16.377], [1.983, 2.498, 16.386], [6.355, 6.876, 16.64], [3.457, 6.875, 16.641], [0.54, 0.928, 16.649], [3.446, 0.927, 16.646], [4.888, 10.441, 17.361], [7.794, 10.439, 17.364], [4.904, 4.483, 17.351], [1.996, 4.484, 17.363], [6.34, 11.469, 17.85], [3.435, 11.47, 17.847], [6.357, 5.512, 17.829], [3.448, 5.514, 17.831], [4.896, 9.085, 18.565], [7.802, 9.082, 18.571], [4.898, 3.124, 18.561], [1.984, 3.12, 18.571], [3.439, 1.555, 18.83], [0.532, 1.553, 18.836], [6.354, 7.51, 18.83], [3.445, 7.519, 18.824], [4.888, 11.033, 19.435], [7.796, 11.029, 19.432], [4.899, 5.084, 19.395], [1.994, 5.072, 19.429], [6.347, 9.464, 19.706], [3.442, 9.473, 19.722], [6.339, 3.499, 19.713], [3.446, 3.501, 19.685]]}, "structure_relaxed_in_r2scan": {"lattice_angstrom": [[5.808, 0.0, 0.0], [2.884, 11.902, 0.0], [0.748, 4.759, 35.12]], "species": ["B", "B", "B", "B", "B", "B", "B", "B", "B", "B", "B", "Ru", "B", "Ru", "Ru", "Ru", "Ru", "Ru", "Ru", "Ru", "B", "B", "B", "B", "B", "Ga", "Ga", "O", "O", "O", "O", "O", "O", "Ga", "Ga", "O", "O", "O", "Ga", "O", "O", "O", "Ga", "Ga", "Ga", "O", "Ga", "O", "O", "Ga", "O", "O", "O", "Ga", "Ga", "Ga", "Ga", "Ga", "Ga", "O", "O", "O", "O", "O", "O", "Ga", "Ga", "Ga", "Ga", "O", "O", "O", "O", "O", "O", "Ga", "Ga", "Ga", "Ga", "O", "O", "O", "O", "O", "O", "Ga", "Ga", "Ga", "Ga", "O", "O", "O", "O", "O", "O", "Ga", "Ga", "Ga", "Ga", "O", "O", "O", "O", "O", "O", "Ga", "Ga", "Ga", "Ga", "O", "O", "O", "O", "O", "O", "Ga", "Ga", "Ga", "Ga", "O", "O", "O", "O", "O", "O", "Ga", "Ga", "Ga", "Ga", "O", "O", "O", "O", "O", "O", "Ga", "Ga", "Ga", "Ga", "O", "O", "O", "O", "O", "O", "O", "Ga", "Ga", "O", "Ga", "O", "Ga", "O", "O", "O", "Ga", "O", "O", "O", "Ga", "Ga", "O", "O", "O", "Ga", "Ga", "O", "Ga", "O", "O", "O", "O", "Ga", "Ga", "O", "B", "B", "B", "B", "B", "B", "Ru", "Ru", "Ru", "Ru", "Ru", "Ru", "Ru", "B", "B", "B", "Ru", "B", "B", "B", "B", "B", "B", "B", "B", "B", "B", "B", "B", "B", "Ru", "Ru", "Ru", "Ru", "Ru", "Ru", "Ru", "Ru", "B", "B", "B", "B", "B", "B", "B", "B", "B", "B", "B", "B", "B", "B", "B", "B", "Ru", "Ru", "Ru", "Ru", "Ru", "Ru", "Ru", "Ru", "B", "B", "B", "B"], "cartesian_positions_angstrom": [[4.138, 2.379, -14.719], [1.272, 2.377, -14.714], [4.089, 8.348, -14.698], [7.024, 8.3, -14.68], [2.712, 3.45, -14.218], [5.588, 3.436, -14.221], [5.592, 9.372, -14.2], [2.637, 9.384, -14.178], [4.026, 1.049, -13.528], [4.1, 6.976, -13.464], [1.311, 1.004, -13.446], [5.662, 11.363, -13.388], [7.009, 6.938, -13.38], [5.574, 5.449, -13.337], [8.514, 11.397, -13.306], [2.698, 5.408, -13.257], [4.125, 9.048, -12.735], [1.27, 3.045, -12.722], [4.159, 2.992, -12.689], [6.996, 8.876, -12.655], [5.698, 1.481, -12.397], [5.333, 7.396, -12.226], [4.35, 0.588, -11.872], [4.265, 11.191, -11.866], [2.778, 4.428, -11.403], [2.841, 6.775, -11.03], [5.7, 5.059, -10.958], [4.675, 7.637, -10.881], [3.957, 4.016, -10.649], [1.628, 4.096, -10.565], [7.304, 7.974, -10.542], [4.305, 11.744, -10.587], [4.11, 0.152, -10.543], [7.313, 10.097, -10.582], [1.257, 1.796, -10.529], [5.802, 5.822, -9.235], [2.895, 6.0, -9.173], [5.924, 9.783, -9.131], [5.845, 7.757, -9.215], [2.658, 2.092, -9.09], [5.9, 2.009, -9.041], [2.689, 9.997, -9.085], [4.277, 1.177, -9.046], [4.346, 10.715, -9.057], [2.895, 4.118, -8.941], [4.561, 7.891, -7.688], [2.931, 7.047, -7.681], [4.371, 11.844, -7.6], [4.268, 0.057, -7.59], [5.762, 4.892, -7.654], [7.132, 7.994, -7.604], [4.182, 3.954, -7.557], [1.54, 3.906, -7.538], [7.303, 9.998, -7.574], [1.33, 1.881, -7.539], [4.334, 10.822, -6.067], [4.326, 1.077, -6.062], [2.966, 4.098, -6.033], [5.708, 7.82, -6.103], [2.724, 9.947, -6.079], [5.939, 1.948, -6.052], [5.919, 9.832, -6.09], [2.743, 2.065, -6.072], [2.868, 6.026, -6.11], [5.832, 5.892, -6.102], [5.802, 4.873, -4.557], [2.89, 7.029, -4.557], [7.328, 10.013, -4.557], [1.364, 1.888, -4.557], [4.192, 3.996, -4.557], [4.5, 7.906, -4.557], [1.58, 3.888, -4.557], [7.111, 8.013, -4.557], [4.309, 0.045, -4.557], [4.382, 11.857, -4.557], [4.339, 10.824, -3.038], [4.352, 1.078, -3.038], [2.982, 4.062, -3.038], [5.709, 7.839, -3.038], [2.729, 9.947, -3.038], [5.962, 1.955, -3.038], [5.926, 9.839, -3.038], [2.766, 2.062, -3.038], [2.847, 5.996, -3.038], [5.844, 5.906, -3.038], [5.802, 4.873, -1.519], [2.89, 7.029, -1.519], [7.328, 10.013, -1.519], [1.364, 1.888, -1.519], [4.192, 3.996, -1.519], [4.5, 7.906, -1.519], [1.58, 3.888, -1.519], [7.111, 8.013, -1.519], [4.309, 0.045, -1.519], [4.382, 11.857, -1.519], [4.339, 10.824, 0.0], [4.352, 1.078, 0.0], [2.982, 4.062, 0.0], [5.709, 7.839, 0.0], [2.729, 9.947, 0.0], [5.962, 1.955, 0.0], [5.926, 9.839, 0.0], [2.766, 2.062, 0.0], [2.847, 5.996, 0.0], [5.844, 5.906, 0.0], [5.802, 4.873, 1.519], [2.89, 7.029, 1.519], [7.328, 10.013, 1.519], [1.364, 1.888, 1.519], [4.192, 3.996, 1.519], [4.5, 7.906, 1.519], [1.58, 3.888, 1.519], [7.111, 8.013, 1.519], [4.309, 0.045, 1.519], [4.382, 11.857, 1.519], [4.339, 10.824, 3.038], [4.352, 1.078, 3.038], [2.982, 4.062, 3.038], [5.709, 7.839, 3.038], [2.729, 9.947, 3.038], [5.962, 1.955, 3.038], [5.926, 9.839, 3.038], [2.766, 2.062, 3.038], [2.847, 5.996, 3.038], [5.844, 5.906, 3.038], [5.802, 4.873, 4.557], [2.89, 7.029, 4.557], [7.328, 10.013, 4.557], [1.364, 1.888, 4.557], [4.192, 3.996, 4.557], [4.5, 7.906, 4.557], [1.58, 3.888, 4.557], [7.111, 8.013, 4.557], [4.309, 0.045, 4.557], [4.382, 11.857, 4.557], [4.374, 10.863, 6.148], [4.336, 1.086, 6.067], [2.954, 4.086, 6.067], [5.737, 7.809, 6.031], [2.763, 9.98, 6.036], [5.952, 1.946, 6.05], [5.947, 9.844, 6.05], [2.74, 2.06, 6.094], [2.869, 6.009, 6.093], [5.834, 5.869, 6.101], [7.185, 7.952, 7.478], [7.364, 10.036, 7.514], [1.316, 1.83, 7.562], [4.566, 7.896, 7.573], [2.971, 7.02, 7.655], [4.127, 4.007, 7.584], [5.748, 4.849, 7.664], [4.292, 0.069, 7.591], [1.543, 3.917, 7.619], [4.403, 11.8, 7.747], [5.913, 7.771, 8.917], [5.795, 2.027, 8.949], [2.796, 9.778, 8.958], [6.034, 9.749, 8.965], [2.928, 4.157, 9.084], [4.211, 1.099, 9.108], [5.764, 5.912, 9.17], [2.62, 2.163, 9.156], [2.958, 6.063, 9.228], [4.4, 10.621, 9.358], [1.148, 2.008, 10.45], [4.482, 3.896, 10.347], [7.445, 9.715, 10.437], [6.578, 11.852, 10.474], [3.65, 11.926, 10.524], [6.901, 7.781, 10.539], [1.766, 4.53, 10.851], [5.569, 5.44, 11.012], [2.499, 6.503, 11.053], [4.63, 9.521, 11.04], [4.518, 3.036, 11.351], [3.653, 0.43, 11.748], [0.608, 0.201, 11.877], [1.93, 3.967, 12.24], [4.879, 9.863, 12.33], [7.781, 9.895, 12.45], [6.307, 2.296, 12.76], [3.41, 8.306, 12.819], [3.447, 2.248, 12.802], [6.381, 8.258, 12.843], [4.888, 11.836, 13.456], [7.809, 11.849, 13.439], [4.921, 5.902, 13.398], [3.445, 4.332, 13.362], [6.347, 4.351, 13.405], [6.323, 10.287, 13.426], [2.023, 5.853, 13.542], [3.441, 10.284, 13.512], [4.896, 7.882, 14.302], [2.005, 7.874, 14.336], [4.882, 1.972, 14.321], [1.96, 1.972, 14.337], [6.316, 3.016, 14.781], [3.41, 3.019, 14.796], [3.43, 8.948, 14.822], [6.34, 8.954, 14.802], [4.887, 6.558, 15.489], [1.989, 6.566, 15.525], [4.886, 0.619, 15.525], [1.983, 0.613, 15.532], [6.326, 10.932, 15.791], [3.424, 10.941, 15.792], [6.35, 4.992, 15.737], [3.438, 4.981, 15.762], [4.887, 8.517, 16.394], [7.794, 8.515, 16.419], [4.879, 2.578, 16.396], [1.965, 2.568, 16.412], [6.337, 6.952, 16.639], [3.439, 6.949, 16.644], [0.524, 1.0, 16.654], [3.433, 1.004, 16.649], [4.875, 10.512, 17.361], [7.783, 10.513, 17.366], [4.889, 4.556, 17.343], [1.977, 4.547, 17.358], [6.329, 11.541, 17.861], [3.42, 11.536, 17.863], [6.341, 5.576, 17.833], [3.432, 5.576, 17.84], [4.883, 9.158, 18.567], [7.792, 9.148, 18.583], [4.884, 3.198, 18.571], [1.968, 3.184, 18.58], [3.434, 1.626, 18.829], [0.509, 1.622, 18.84], [6.336, 7.578, 18.829], [3.442, 7.585, 18.819], [4.881, 11.109, 19.445], [7.776, 11.094, 19.449], [4.875, 5.169, 19.399], [1.973, 5.142, 19.426], [6.332, 9.53, 19.694], [3.435, 9.542, 19.723], [6.315, 3.579, 19.718], [3.433, 3.581, 19.686]]}}], "notes_on_the_results": {"notes": ["at electron barriers under 0.31 eV the Fermi level is inside r²SCAN's own conduction band, whose electrons may hold the barrier up", "the search could add or remove atoms at the chemical potentials given, as if from a reservoir, and the interface energy includes what that gained; had the two crystals been their only source, with pure elements left over, the same cells would give 1.94 J/m², or less if those elements reacted in turn", "the valence edge is the highest level on the k-mesh, without spin–orbit coupling, so the gap and the hole barrier may be a little over this method's converged values"]}, "run_times": ["structure search with the learned potential PET-MAD, 2 runs (241 to 266 atoms): 1,524 to 1,985 s each on 16 vCPUs (AMD EPYC).", "r²SCAN relaxation, 2 runs (241 to 266 atoms): 576 to 1,747 s each on 16 vCPUs (Intel Xeon).", "r²SCAN single point (266 atoms): 2,983 s on 16 vCPUs (Intel Xeon).", "r²SCAN single point (241 atoms): 293 s on 16 vCPUs (AMD EPYC)."]}